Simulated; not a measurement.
{"formula": "Sc2GaAs", "space_group": "Cmcm", "property": "Bader charges", "method": {"name": "r²SCAN, with Bader's analysis of the density", "program": "our DFT code", "known_error": "In our tests on over 100 crystals, our DFT code's and VASP's mean charges of an element differed by 0.01 e in the median, and by about 0.3 e at most, in perchlorates, where our DFT code's match a calculation with all the electrons."}, "notes": ["Sites are numbered by element in the order of the structure's list, and are given only where an element's atoms differ by 0.05 e or more.", "A Bader charge is not an oxidation state: in a salt it's usually smaller, and in an alloy it also counts how the atoms share the space.", "Our own script averages the atoms' charges, and gives any maximum of the density on a bond between two like atoms of a non-metal or metalloid to those atoms.", "Electrons between the atoms, as in an electride, count as an atom's unless the density has a maximum there."], "values": {"mean_charges_e": {"Sc": 1.59, "Ga": -1.39, "As": -1.79}, "charges_of_unlike_sites_e": {"Sc1": 1.53, "Sc2": 1.65}, "mean_basin_volumes_Å3": {"Sc": 11.9, "Ga": 26.4, "As": 31.4}}, "structure": {"cell": {"a": 3.957, "b": 21.218, "c": 3.883}, "sites": [["Sc", "4c", 0, 0.0641, 0.25], ["Sc", "4c", 0, 0.3153, 0.25], ["Ga", "4c", 0, 0.4612, 0.25], ["As", "4c", 0, 0.1879, 0.25]], "relaxed_in": "r²SCAN", "starting_structure": "a calculated one from the Alexandria database"}, "ground_state": {"method": "r²SCAN", "program": "our DFT code", "energy_above_hull_meV_per_atom": 8, "magnetic_order": "none"}, "run_times": {"this_property": ["Our DFT code, r²SCAN single point with Bader charges (8 atoms, 560 k-points): 28 s on 4 vCPUs (AMD EPYC)."]}}